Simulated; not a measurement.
{"formula": "Cs3TlIn2Br6", "space_group": "C2/m", "property": "effective masses", "method": {"name": "r²SCAN+rVV10 without spin–orbit coupling or phonons, as the bare bands' conductivity masses, averaged over each edge's carriers at 300 K", "program": "The DFT code and BoltzTraP2 26.3.1", "known_error": "We have no test on bands as narrow as its holes', whose masses depend strongly on the functional, and whose real carriers often hop as small polarons, while in our tests the electrons' masses of 12 semiconductors were 8% off HSE06's."}, "notes": ["A carrier's mass is the harmonic mean over directions.", "The distance to the next band is the least at one k-point, among the states within 0.1 eV of the edge.", "Spin–orbit coupling on its heavy atoms can change the masses markedly.", "Coordinates of k are in the reciprocal axes of the conventional cell.", "The remaining notes are on the crystal's structure and ground state.", "Without spin–orbit coupling, the gap in r²SCAN+rVV10 of a halide of Tl or Pb is typically about 10% too narrow."], "structure": {"cell": {"a": 8.484, "b": 14.695, "c": 8.377, "beta": 109.73}, "sites": [["Cs", "2a", 0, 0, 0], ["Cs", "4g", 0, 0.3334, 0], ["Tl", "2d", 0, 0.5, 0.5], ["In", "4h", 0, 0.1667, 0.5], ["Br", "4i", 0.2407, 0, 0.7244], ["Br", "8j", 0.2418, 0.333, 0.7244]], "relaxed_in": "r²SCAN+rVV10", "starting_structure": "a calculated one from the Alexandria database"}, "values": {"electron_mass_mₑ": 0.49, "electron_masses_by_direction_mₑ": {"along a": 0.43, "along b": 0.43, "normal to the ab plane": 0.72}, "electron_density_of_states_mass_mₑ": 0.49, "effective_density_of_conduction_states_at_300_K_per_cm3": 8.5e+18, "conduction_bottom_at": "zone-boundary point k = (0, 0, 0.5)", "distance_to_the_next_conduction_band_eV": 1.34, "hole_mass_mₑ": 3.6, "hole_masses_by_direction_mₑ": {"at 14° from a": 2.3, "along b": 3.4, "at 14° from the normal to the ab plane": 11}, "hole_density_of_states_mass_mₑ": 5.2, "effective_density_of_valence_states_at_300_K_per_cm3": 3e+20, "valence_top_at": "near k = (0.1, 0, −0.27)", "distance_to_the_next_valence_band_eV": 0.09}, "ground_state": {"method": "r²SCAN+rVV10", "program": "dft", "energy_above_hull_meV_per_atom": 77, "magnetic_order": "none"}, "run_times": {"this_property": ["r²SCAN+rVV10 single point with band energies, 5 runs (12 atoms, 3×3×3 k-mesh): from 9 s (bands at 39 k-points) to 33 s (bands at 320 k-points) on 16 vCPUs (Intel Xeon), summing to 1.8 min.", "r²SCAN+rVV10 single point with band energies (12 atoms, 3×3×3 k-mesh, bands at 1 k-point): 14 s on 4 vCPUs (Intel Xeon).", "BoltzTraP2, band interpolation and Boltzmann transport (12 atoms, 3 bands, 394 irreducible k-points): 3 s on 4 vCPUs (AMD EPYC).", "Together these used 29 vCPU-minutes."]}}